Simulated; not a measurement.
{"formula": "GeAt4O12", "space_group": "P-1", "property": "point defect", "of": {"defect": "interstitial H"}, "method": {"name": "DD-RSH-CAM supercell at one k-point, with the atoms held where r²SCAN left them after a search in PBEsol, and corrected for its size", "program": "VASP 6.6.1, with our DFT code for the band gap and the permittivities, and pydefect 0.10.1 for the correction", "known_error": "This sort of defect wasn't checked systematically, but donors' levels deeper than 0.1 eV were 0.4 eV from measured ones on average, and anion vacancies' 0.2 eV."}, "notes": ["Charges from +1 to −1 were calculated, in a supercell of 68 atoms whose images lie 10.1 Å apart. There, at one mean-value k-point, away from Γ, VASP relaxed eleven defect structures with PBEsol, and then, with r²SCAN, the best at each charge that the defect held. A relaxation stops, often at its first step in the second functional, once it is predicted to gain under 4 meV more in the first or 8 meV in the second, and that gain is counted. One that runs out of steps may have up to 50 meV left. The size correction (after Kumagai and Oba) uses a static permittivity of 14 to 34 by axis.", "VASP then ran DD-RSH-CAM on four of the defect's structures and on the perfect cell, with the atoms held. Those are the states that were stable in r²SCAN or might become so, and the hybrid hasn't tested any other charge. The valence-band top is the perfect cell's highest level, moved by r²SCAN's step from its k-point to the true top, and the gap of 4.1 eV is DD-RSH-CAM's by our DFT code. These values leave out spin–orbit coupling, which narrows the ground state's gap by 0.44 eV. DD-RSH-CAM's share of exact exchange falls from 100% at short range to 19% at long range, which is the inverse of the crystal's electronic permittivity, and is half way between at 0.4 Å.", "Only its likeliest places were calculated, so a lower one may have been missed. Only the nearest neighbours are listed, so longer bonds may be left out.", "In our tests on nine oxides of Zn, Cd or main-group metals, DD-RSH-CAM's gap was always wider than the measured one, by 0.7 eV on average. So this gap may be too wide, and levels may lie nearer one edge or both than is given.", "The remaining notes are on the crystal's structure and ground state.", "Nearly all the compounds of At from which the hull is built are copies of like elements' compounds, so a missing competing phase is likelier than usual.", "Spin–orbit coupling, left out unless a result names it, is strong in At. In our r²SCAN tests it raised four astatides' formation energies by 0.2 eV per At atom, lowered KAtF₄'s by as much, and narrowed the astatides' gaps by up to 0.9 eV.", "The gap in r²SCAN is typically 20 to 30% too narrow, by our tests.", "With spin–orbit coupling a gap in r²SCAN is usually too narrow, so it needn't be nearer the real one than the gap without."], "caution": "Some of these results are doubtful; see the notes after them.", "structure": {"cell": {"a": 5.065, "b": 6.019, "c": 8.132, "alpha": 88.39, "beta": 87.1, "gamma": 89.83}, "sites": [["Ge", "1a", 0, 0, 0], ["At", "2i", 0.0113, 0.7181, 0.3345], ["At", "2i", 0.4894, 0.7794, 0.728], ["O", "2i", 0.1593, 0.2391, 0.8773], ["O", "2i", 0.1894, 0.0426, 0.1934], ["O", "2i", 0.179, 0.5712, 0.6087], ["O", "2i", 0.2694, 0.1092, 0.5484], ["O", "2i", 0.2723, 0.8001, 0.9319], ["O", "2i", 0.3437, 0.4954, 0.2167]], "relaxed_in": "r²SCAN", "starting_structure": "a guess, made by putting other elements into another crystal's structure, with its cell estimated from like compounds, by learned potentials and a fit to DFT's volumes"}, "values": {"host_band_gap_eV": 4.1, "stable_charges": [1, -1], "transition_levels": [{"charges": "+1/-1", "above_valence_band_eV": 2.85, "below_conduction_band_eV": 1.25}]}, "ground_state": {"method": "r²SCAN", "program": "our DFT code", "energy_above_hull_meV_per_atom": 58, "magnetic_order": "none"}, "notes_on_the_results": {"notes": ["As the Fermi level rises through the gap, the defect's charge goes from +1 to −1. (+1/−1) lies 2.85 eV above the valence-band top and 1.25 eV below the conduction-band bottom. It takes more than one electron at once (negative U), and there the charge 0 lies 0.22 eV higher.", "Counting from the valence-band top, the study from r²SCAN's energies, in HSE06's gap of 3.3 eV, has (+1/0) at 2.19 eV; (0/−1) unsettled at 2.48 eV. That puts (+1/0) 1.11 eV below HSE06's conduction-band bottom. That study's energy at a charge of 0 isn't plain r²SCAN's, whose self-interaction tends to spread a carrier. The trapped electron's energy is taken from its orbital, as calculated in the same structure without that carrier.", "At a charge of +1, it has 1 O at 0.98 Å. At a charge of −1, it has 1 O at 0.97 Å, and one O atom has moved 0.7 Å away from it.", "At a charge of −1, DD-RSH-CAM leaves a force of 1.6 eV/Å, net of any in the perfect cell, on an atom, so that state might gain up to some tenths of an eV by relaxing. With self-interaction taken out, the study in r²SCAN traps an electron 1.11 eV from the conduction-band bottom, at a charge of 0. Methods can differ by half an eV or more on such a carrier, even on one structure."]}, "run_times": {"this_property": ["Our DFT code, r²SCAN DFPT permittivity and Born charges with their ground state (17 atoms, 72 k-points, 384-point k-mesh for the field's response in a reduced basis): 5.1 min on 16 vCPUs (AMD EPYC).", "Our DFT code, RPA@r²SCAN dielectric matrix at one q-point with its ground state (17 atoms, 2 k-points, 1,032 empty bands, 150 eV screening cutoff): 21 s on 16 vCPUs (Intel Xeon).", "Our DFT code, DD-RSH-CAM single point (17 atoms, 40 k-points): 2.3 min on 16 vCPUs (Intel Xeon).", "Our DFT code, DD-RSH-CAM's screened stand-in single point with band energies (17 atoms, 40 k-points, bands at 2 k-points): 96 s on 16 vCPUs (AMD EPYC).", "Our DFT code, r²SCAN single point (17 atoms, 40 k-points): 19 s on 4 vCPUs (Intel Xeon).", "Our DFT code, HSE06 single point with band energies (17 atoms, 40 k-points, bands at 2 k-points): 2.3 min on 16 vCPUs (Intel Xeon).", "Our DFT code, r²SCAN single point with band energies (17 atoms, 80 k-points, bands at 4 k-points): 17 s on 16 vCPUs (Intel Xeon).", "Our DFT code, r²SCAN DFPT Γ-point phonons, permittivity and Born charges with their ground state (17 atoms, 72 k-points, 384-point k-mesh for the field's response in a reduced basis): 45 min on 16 vCPUs (Intel Xeon).", "pydefect, finite-size charge corrections, 19 runs: 2 to 5 s each on 4 vCPUs, summing to 53 s.", "Its runs, timed or not, include those on the perfect crystal, and the semilocal search for the defect's structures."]}}